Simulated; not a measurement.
{"material": "amorphous Hf₀.₆Ta₀.₄O₂.₂ on GaN", "family": "amorphous insulators on GaN and silicon carbide", "design": {"channel": "GaN", "host": "Hf", "guest": "Ta", "share": 0.4, "nitrogen": 0}, "what": "band alignment of amorphous Hf₀.₆Ta₀.₄O₂.₂ on GaN(0001)", "method": "The line-up is the mean of 10 stacks in r²SCAN, and the insulator's edges are the median of 6 vibrating cells in dielectric-dependent PBE0. All were quenched with the learned potential PET-MAD. The channel's edges are HSE06's, with spin–orbit coupling. The code is our DFT code, but for the channel's lattice and spin–orbit shift and the permittivity, which are VASP's. The interfaces are abrupt, with no interlayer. A stack has a gap if r²SCAN gives it over 0.3 eV at its one k-point. The others are averaged in, and the barriers are unsound if they are the majority. The optical permittivity is from r²SCAN in VASP.", "check_against_measurements": {"summary": "Barriers for holes were compared with 18 photoemission values from three groups, mostly of simple oxides on GaN. A change of insulator within one group's values was 0.63 eV off, against 1.03 eV for predicting no change, but among the metal oxides alone it was hardly better than predicting no change. Barriers for electrons failed the same check (1.6 eV off, no better than no change), and oxynitrides, the interface's own dipole and the other properties are unchecked.", "properties": {"barrier for holes": {"bar": "missed, with an error in a change of 0.63 eV, where 0.5 was allowed and predicting no change gives 1.03", "least_change_taken_as_resolved": "0.65 eV"}}, "failed": {"barrier for electrons": "an error in a change of 1.63 eV, against a bar of 0.50 and 1.60 for predicting no change"}}, "known_limit": "Against 12 measured cases on GaN and SiC, ten of this method's conduction edges were within about 0.8 eV, as often high as low. MgO's was about 3 eV too low, and that of an oxide of Al and Ti 1.5 eV too high. So a change in the barrier for electrons between insulators was no better than predicting none.", "caveats": ["By our own rule, a cell is partly crystallised if its cations' strongest Bragg peak is over half a perfect crystal's. Glassy ones have 0.15 to 0.4 of it, and some lie between.", "The hybrid's gaps of these glasses can miss those of real films by about 2 eV either way. Silica's is 9.9 eV against a measured 8.9 (Afanas'ev and Stesmans, 2000), and MgO's barriers on GaN are 2.3 eV for holes and 0.1 for electrons, against a measured 1.2 and 2.8 (Supardan and colleagues, 2019)."], "against_photoemission": "This very pair wasn't compared. In the check's HfO₂ on GaN, the barrier for holes is 0.31 eV above the median of 2 series of measurements (whose values span 1.3 eV). This design may miss by another amount.", "percent_of_stacks_with_a_gap": 100.0, "channel_gap_ev": 3.154, "values": {"electron_barrier_ev": 1.575, "hole_barrier_ev": 1.181, "insulator_gap_ev": 5.909, "density_g_cm3": 7.97, "optical_permittivity": 3.97}, "standard_errors_of_sampling": {"electron_barrier_ev": 0.113, "hole_barrier_ev": 0.117, "insulator_gap_ev": 0.08, "density_g_cm3": 0.115, "optical_permittivity": 0.046}, "partly_crystallised_but_counted_with_the_rest": {"stacks": "1 of 10", "cells_of_the_glass": "0 of 6"}, "definitions": "The barrier for holes is the channel's valence edge less the insulator's, and that for electrons is the insulator's conduction edge less the channel's. By our own rule, the glass's valence edge passes over one filled level for every 20 anions, which in oxides usually puts it 0.2 to 0.7 eV under the highest, and with nitrogen can put it further. Its conduction edge passes over up to as many empty levels that are spread over fewer than ten atoms.", "run_times": ["r²SCAN and HSE06 on the channel's crystal in our DFT code (4 atoms): 11 s on 16 vCPUs (Intel Xeon).", "melt, quench and vibrations of the glass with PET-MAD, 6 runs (96 atoms): 2,324 to 2,488 s each on 4 vCPUs (AMD EPYC).", "r²SCAN relaxation of the glass in our DFT code, 6 runs (96 atoms): 133 to 468 s each on 16 vCPUs (AMD EPYC, Intel Xeon).", "levels of the glass in our DFT code, once with HSE06 and twice with dielectric-dependent PBE0, 6 runs (96 atoms): 323 to 641 s each on 16 vCPUs (AMD EPYC, Intel Xeon).", "melt and quench of the insulator on the channel with PET-MAD, 10 runs (273 atoms): 571 to 1,569 s each on 16 vCPUs (AMD EPYC, Intel Xeon).", "r²SCAN relaxation of the stack in our DFT code, 10 runs (363 atoms): 396 to 597 s each on 16 vCPUs (AMD EPYC, Intel Xeon)."]}